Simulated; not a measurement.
{"formula": "KMo3O9", "space_group": "C2/m", "property": "an insulator's band gap by Slater's half-occupation idea, a semilocal stand-in for GW", "method": {"name": "the DFT-1/2 method, starting from the crystal as relaxed in r²SCAN+U (U = 2.7 eV on Mo)", "program": "VASP 6.6.1; Quantum ESPRESSO 7.5 for the free atoms' tabulated potentials", "in_general": "Ferreira, Marques and Teles's method (2008) adds to PBEsol the change in an atom's potential on losing half an electron, cut off to give the widest gap. It is self-consistent, without spin–orbit coupling. Against Tran and Blaha's measured gaps (2017), ours average 0.3 eV too wide for 32 semiconductors (at worst 1.0), and too narrow for five wide-gap oxides (0.5), seven wide-gap halides (1.0), and copper(I) oxide and halides (0.9). Quantum ESPRESSO's atomic code gives that change in the potential, and VASP the levels. Our own scripts trim the change, add it to the PAW data, choose the shells and radii, and find the band edges.", "caveats": ["The method is poor for magnets. In our tests the gaps of Fe₂O₃, MnO and NiO lay 0.6, 1.6 and 3.3 eV under the measured ones, Cr₂O₃'s wasn't widened, and CoO's and EuO's stayed closed. Both spins have the same correction here, but Doumont, Tran and Blaha (2019) did little better on the first five with one that depends on the spin. It can also err the other way: ferromagnetic GdN got a least direct gap of 1.9 eV, for a measured optical gap of 0.9 (Trodahl et al., 2007)."]}, "notes": ["The method is poor for magnets. In our tests the gaps of Fe₂O₃, MnO and NiO lay 0.6, 1.6 and 3.3 eV under the measured ones, Cr₂O₃'s wasn't widened, and CoO's and EuO's stayed closed. Both spins have the same correction here, but Doumont, Tran and Blaha (2019) did little better on the first five with one that depends on the spin. It can also err the other way: ferromagnetic GdN got a least direct gap of 1.9 eV, for a measured optical gap of 0.9 (Trodahl et al., 2007)."], "structure": {"cell": {"a": 14.634, "b": 7.666, "c": 6.409, "beta": 92.4}, "sites": [["K", "4i", 0.1909, 0, 0.8391], ["Mo", "4i", 0.3768, 0, 0.3616], ["Mo", "8j", 0.0604, 0.2399, 0.2665], ["O", "4g", 0, 0.2442, 0], ["O", "4i", 0.0374, 0, 0.2942], ["O", "4i", 0.2763, 0, 0.4856], ["O", "4i", 0.3481, 0, 0.102], ["O", "4i", 0.4609, 0, 0.6943], ["O", "8j", 0.0826, 0.2634, 0.5861], ["O", "8j", 0.1702, 0.2348, 0.1993]], "relaxed_in": "r²SCAN+U (U = 2.7 eV on Mo)", "starting_structure": "a measured one from the Crystallography Open Database"}, "values": {"band_gap_in_PBEsol-1/2_in_eV": null, "excess_of_the_least_direct_gap_over_the_band_gap_in_PBEsol-1/2_in_eV": null}, "notes_on_the_results": {"notes": ["Band gap in PBEsol-1/2, by VASP, on the structure and in the magnetic order that r²SCAN+U gave: not settled, since a moment turned over or died, so that the magnetic order is no longer the ground state's. The state that it went to has a gap of 0.76 eV, which isn't counted.", "Moments within atomic spheres in PBEsol-1/2: Mo 0.00 μB (r²SCAN+U has 0.00 to 0.18)."]}, "run_times": {"this_calculation": ["VASP, PBEsol-1/2 ground state and band-edge search, with the coarser runs that choose the correction (26 atoms, 48 k-points, spin-polarised): 73 min on 16 vCPUs (AMD EPYC)."]}}